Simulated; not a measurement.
{"formula": "Mg2Rh4Zn2B", "space_group": "I4/mmm", "property": "orbital make-up of the electronic states", "method": {"name": "r²SCAN, with Löwdin's projections of the states", "program": "our DFT code", "known_error": "In our tests on 61 crystals, our DFT code and VASP agreed within 0.05 eV on a centre and 1 point on a share nine times in ten, but another choice of orbitals often changes a share by 10 to 60% of itself, and typically moves a centre by 0.1 eV, or by 0.3 for an early metal's d and 0.7 for a metal's p."}, "notes": ["Our DFT code projects the states on free atoms' orbitals, made orthogonal by Löwdin's method, and our own script averages over energy, so counts and shares are approximate.", "A shell's centre is the mean energy of the middle 80% of its filled states, over all its element's atoms, and its marks are the means around their 10% and 90% points. Its count includes its share of the bonds, so a formally empty shell has one too.", "In our tests against measurement (in arXiv:1505.05245 and arXiv:2007.11150), r²SCAN put the d states of Zn and Cd 1.6 to 3.2 eV too high.", "Energies are from the Fermi level, and states are counted down to −12 eV, or −17 for Zn 3d and B 2p. A shell may have gaps between its marks, so its centre is a mean and needn't be a level. Weight in a distant band can pull a mark far out, and the centre too.", "Densities of states are of both spins, and are converged to about 5%, except beside narrow peaks and in dips. Those at the Fermi level are averaged over about 0.1 eV, so beside a steep edge they take in its tail.", "The rest of the states lies in shells that aren't named, such as most elements' outer s, or in no orbital, as between the atoms. Most metals' empty p shells aren't projected on, so their neighbours' counts and shares take in part of that weight."], "values": {"filled_shells": {"Rh 4d": {"electrons_per_atom": 8.6, "centre_eV": -2.2, "lower_mark_eV": -4.5, "upper_mark_eV": -0.7}, "Zn 3d": {"electrons_per_atom": 9.9, "centre_eV": -7.28, "lower_mark_eV": -7.6, "upper_mark_eV": -6.7}, "B 2p": {"electrons_per_atom": 2.6, "centre_eV": -4.61, "lower_mark_eV": -7.3, "upper_mark_eV": -1.4}}, "states_at_the_fermi_level_per_eV_per_atom": 0.28, "mean_states_per_eV_per_atom_in_ranges_from_the_fermi_level": {"−1.5 to 0 eV": 1.05, "−0.3 to 0 eV": 0.43, "0 to 0.3 eV": 0.25, "0 to 1.5 eV": 0.24}, "shares_at_the_fermi_level_percent": {"Rh 4d": 64, "B 2p": 6, "Zn 3d": 1, "the rest": 29}, "states_at_the_fermi_level_per_eV_per_atom_of_its_element": {"Rh 4d": 0.41, "Zn 3d": 0.009, "B 2p": 0.16}}, "structure": {"cell": {"a": 5.764, "c": 7.385}, "sites": [["Mg", "4d", 0, 0.5, 0.25], ["Rh", "8h", 0.2493, 0.2493, 0], ["Zn", "4e", 0, 0, 0.2845], ["B", "2a", 0, 0, 0]], "relaxed_in": "r²SCAN", "starting_structure": "a calculated one from the Alexandria database"}, "ground_state": {"method": "r²SCAN", "program": "our DFT code", "energy_above_hull_meV_per_atom": 74, "magnetic_order": "none"}, "notes_on_the_results": {"notes": ["Within 1.5 eV of the Fermi level the density of states, per eV and atom and averaged over about 0.1 eV, is highest (1.58) at −0.90 eV. It stays above half of that from −2.03 to −0.48 eV, which reaches beyond those 1.5 eV. Within 1.5 eV of the Fermi level it is lowest (0.19) at +1.35 eV."]}, "run_times": {"this_property": ["Our DFT code, r²SCAN single point with density of states (9 atoms, 9×9×9 k-mesh, 16×16×16 k-mesh for the density of states): 18 s on 16 vCPUs (AMD EPYC)."]}}